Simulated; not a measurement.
{"formula": "SrMg4", "space_group": "I4/m", "property": "plasma frequency and Fermi velocity", "method": {"name": "r²SCAN", "program": "The DFT code and BoltzTraP2 26.3.1", "known_error": "In our tests on 28 metals, its plasma frequencies missed the measured ones by 13% in the median and were mostly too high, most of all in the magnets Fe and FeSn, at 1.7 and 2.6 times the measured."}, "notes": ["BoltzTraP2 interpolated the bands from 537 irreducible k-points. The sums over the Fermi surface are at 300 K, without spin–orbit coupling. The plasma frequency is Drude's, unscreened. All electrons are taken to have one mean free path λ, which isn't calculated. Correlations that make electrons heavier are left out."], "structure": {"cell": {"a": 7.23, "c": 5.368}, "sites": [["Sr", "2a", 0, 0, 0], ["Mg", "8h", 0.1971, 0.4697, 0]], "relaxed_in": "r²SCAN", "starting_structure": "a calculated one from the Alexandria database"}, "values": {"plasma_frequency_eV": 4.87, "rms_fermi_velocity_1e5_m_per_s": 7.78, "resistivity_times_mean_free_path_1e-16_ohm_m2": 16.8, "lowest_plasma_frequency_eV": 4.61, "highest_plasma_frequency_eV": 5.0, "resistivity_times_mean_free_path_along_best_axis_1e-16_ohm_m2": 16.4, "resistivity_times_mean_free_path_along_worst_axis_1e-16_ohm_m2": 17.7}, "ground_state": {"method": "r²SCAN", "program": "dft", "energy_above_hull_meV_per_atom": 85, "magnetic_order": "none"}, "notes_on_the_results": {"notes": ["The plasma frequency is 5.00 eV in the ab plane and 4.61 along c, with a root mean square of 4.87. On their own k-mesh, these sums have 0.42 states per eV and atom at the Fermi level.", "The resistivity times λ is 16.4 × 10⁻¹⁶ Ω m² in the ab plane and 17.7 along c, with a harmonic mean of 16.8.", "The remaining notes are on the crystal's structure and ground state.", "Another structure of this formula, in space group P6_3/mmc, lies 33 meV per atom below the crystal."]}, "run_times": {"this_property": ["r²SCAN single point with band energies, 2 runs (5 atoms, 320 k-points): 11 s (bands at 75 k-points) and 16 s (bands at 216 k-points) on 4 vCPUs (AMD EPYC).", "r²SCAN single point with band energies, 3 runs (5 atoms, 320 k-points): from 9 s (bands at 537 k-points) to 17 s (bands at 320 k-points) on 16 vCPUs (AMD EPYC), summing to 35 s.", "BoltzTraP2, band interpolation and Boltzmann transport, 3 runs (5 atoms): from 9 s (3 bands, 75 irreducible k-points) to 10 s (4 bands, 537 irreducible k-points) on 4 vCPUs (Intel Xeon), summing to 29 s.", "Together these used 13 vCPU-minutes."]}}